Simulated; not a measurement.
{"formula": "Cs2FeMoS4", "space_group": "Fddd", "property": "band gap", "method": {"name": "HSE06, without phonons or spin–orbit coupling", "program": "dft", "known_error": "In our tests on 44 magnetic insulators of 3d metals, HSE06 missed the measured gap, mostly an edge of absorption, by 0.7 eV on average, and was usually too wide."}, "notes": ["The least direct gap is taken within one spin.", "HSE06's band edges were sought on its k-mesh, at points where the ground state's bands lie at or near their edges, and where its own levels pointed to a narrower gap. So a place that symmetry doesn't fix is usually taken from those bands, and is only rough.", "HSE06 can open a false gap in a magnetic chalcogenide, pnictide or intermetallic compound of V, Cr, Fe, Co or Ni that is really a metal, or make a real gap far too wide: in one of our tests three times the measured one.", "Coordinates of k are in the reciprocal axes of the conventional cell.", "The remaining notes are on the crystal's structure and ground state.", "r²SCAN's large moments can open a gap in a chalcogenide or pnictide of Fe, Co or Ni that is really a metal, as FeSe is, though a real gap may also be over twice as wide.", "r²SCAN+rVV10 can choose the wrong magnetic order, or give one to a crystal that really has none."], "caution": "The crystal's structure or ground state is in some doubt; see the notes after the results.", "structure": {"origin_choice": 2, "cell": {"a": 5.586, "b": 13.811, "c": 24.428}, "sites": [["Cs", "16g", 0.125, 0.125, 0.4485], ["Fe", "8a", 0.125, 0.125, 0.125], ["Mo", "8b", 0.125, 0.125, 0.625], ["S", "32h", 0.1274, 0.2829, 0.9265]], "relaxed_in": "r²SCAN+rVV10", "starting_structure": "a guess, made by putting other elements into another crystal's structure, and relaxing or resizing it with learned potentials"}, "values": {"band_gap_eV": 1.09, "gap_type": "indirect, but nearly direct", "valence_top_at": "near k = (0.48, 0.04, 0.05)", "conduction_bottom_at": "near k = (0.54, 0, 0)", "least_direct_gap_eV": 1.1, "least_direct_gap_at": "near k = (0.5, 0.02, 0.07)"}, "ground_state": {"method": "r²SCAN+rVV10", "program": "dft", "energy_above_hull_meV_per_atom": 15, "band_gap_eV": 0.2, "magnetic_order": "ferrimagnetic", "kind_of_order_is_decided_in_this_method": false}, "notes_on_the_results": {"notes": ["At their nearest, the two edges' k-points lie 0.07 Å⁻¹ apart.", "Both edges belong to the minority spin.", "The remaining notes are on the crystal's structure and ground state.", "The magnetic order is undecided, since the lowest states are too close to rank with confidence."]}, "run_times": {"this_property": ["HSE06 single point with band energies (16 atoms, 24 k-points, bands at 3 k-points, spin-polarised): 72 s on 16 vCPUs (Intel Xeon)."]}}